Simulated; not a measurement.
{"formula": "Cd3SiO5", "space_group": "P4/nmm", "property": "point defect", "of": {"defect": "Cd vacancy", "site": ["Cd", "4d", 0, 0, 0]}, "method": {"name": "r²SCAN supercell at one k-point, searched from several starting structures in PBEsol, corrected for its size, and set against HSE06's band edges", "program": "VASP 6.6.1, with our DFT code for the band edges and the permittivity, and pydefect 0.10.1 for the correction"}, "notes": ["Only the nearest neighbours are listed, so longer bonds may be left out.", "The remaining notes are on the crystal's structure and ground state.", "The gap of an oxide of Zn, Cd, In or tetravalent Sn in r²SCAN is often half the real one."], "caution": "Some of these results are doubtful; see the notes after them.", "structure": {"origin_choice": 2, "cell": {"a": 6.827, "c": 4.997}, "sites": [["Cd", "2c", 0.25, 0.25, 0.4647], ["Cd", "4d", 0, 0, 0], ["Si", "2b", 0.75, 0.25, 0.5], ["O", "2c", 0.25, 0.25, 0.8938], ["O", "8i", 0.25, 0.5607, 0.3008]], "relaxed_in": "r²SCAN", "starting_structure": "a calculated one from the Materials Project"}, "values": {"stable_charges": null, "transition_levels": null, "formation_energy_with_fermi_level_at_valence_band_top_eV": null, "formation_energy_with_fermi_level_in_mid_gap_eV": null}, "ground_state": {"method": "r²SCAN", "program": "our DFT code", "energy_above_hull_meV_per_atom": 1, "magnetic_order": "none"}, "notes_on_the_results": {"notes": ["Charges from +2 to −2 were calculated, in a supercell of 72 atoms whose images lie 10.0 Å apart. There, at one mean-value k-point, away from Γ, VASP relaxed 29 defect structures with PBEsol, and then, with r²SCAN, the best at each charge that the defect held. A relaxation stops, often at its first step in the second functional, once it is predicted to gain under 4 meV more in the first or 8 meV in the second, and that gain is counted. One that runs out of steps may have up to 50 meV left. The size correction (after Kumagai and Oba) uses a static permittivity of 9.4 to 19.2 by axis. Of two sites it is on the one that is lowest at a charge of −2, by 0.98 eV in PBEsol. Its other charges were started only there, and on another site its levels may differ.", "The band edges are HSE06's, by our DFT code, 2.5 eV apart. Aligned by the mean electrostatic potential, HSE06's valence-band top lies 0.70 eV below r²SCAN's, and its conduction-band bottom 0.27 eV above r²SCAN's, whose gap is 1.54 eV with the supercell's settings. Unless it is said below, a deep level stays put while those edges move, so its depth changes by that edge's shift.", "The defect's levels aren't settled, since at a charge of +2 the whole cell rearranged. Started from the same rearrangement, the perfect supercell gains nothing that matters in PBEsol, so the rearrangement is the defect's own, and reaches too far for this cell.", "The study goes on without counting those runs of the defect, so none of the numbers below is settled. As the Fermi level rises through the gap, the defect's charge goes from +2 to +1, then −1, then −2. (+2/+1) lies 0.25 eV above the valence-band top and 2.27 eV below the conduction-band bottom. (+1/−1) isn't settled: it comes out 0.46 eV above the valence-band top and 2.06 eV below the conduction-band bottom, but would move towards the trapped hole's level by as much as that one is too deep, divided by its change of charge. The crossing (+1/−2) doesn't depend on that, and lies 0.72 eV above the valence-band top. (−1/−2) lies 1.23 eV above the valence-band top and 1.29 eV below the conduction-band bottom: its hole traps itself on a single O (one with 4 Cd neighbours). That comes from the closed shell's own orbital, counted from the band edge, which avoids the self-interaction that spreads such a carrier. This level moves with that edge, so HSE06's shift is no part of its depth.", "At a charge of −2, its 6 nearest O (at first 2.31 to 2.47 Å away) move by 0.2 to 0.4 Å outwards. At a charge of +1, with one unpaired electron and 63% of the atoms' spin on one O, one O atom nearby moves 2.0 Å towards the site, and then has 1 O at 1.36 Å. At a charge of +2, one O atom nearby moves 2.5 Å, into the empty site, and then has 2 O at 1.48 Å. At a charge of −1 the defect has the trapped hole. 77% of its orbital is on one O. The O's 4 bonds to Cd, of 2.12 to 2.31 Å, lengthen by between 0.03 and 0.28 Å.", "Formation energy, not settled: 3.14 eV with the Fermi level in mid-gap (3.26 eV at the valence-band top and 0.63 eV at the conduction-band bottom), under the conditions of growth that favour the defect most, with a chemical potential, counted from the element at 0 K, of −1.41 eV for Cd, in equilibrium with O₂ gas at 1000 K and 1 bar and solid CdO from the Materials Project. Under the conditions that favour it least, it costs 1.41 eV more.", "At a charge of −1 the defect can capture an electron from the conduction-band bottom, which frees 1.29 eV. Its luminescence isn't settled, since its levels aren't, so these numbers are only for information. The atoms then move, by 4.9 amu^½ Å in mass-weighted distance, and give 0.97 eV to phonons, so the emission peaks at 0.32 eV. Of that relaxation, 0.38 eV is the correction for the cell's size, mostly for the ions' polarisation beyond it. The motion and its forces are only those within the cell. By the forces that set off that motion, the phonons' mean energy is 41 meV, and so the Huang–Rhys factor is 24. That makes the band 0.47 eV wide at half its height in the cold, and 0.58 eV at 300 K. The two states' parabolas cross 0.03 eV up, which is the classical barrier to capture without light. Any error in HSE06's gap passes into these energies.", "At a charge of +2 at least one starting structure didn't settle, or rearranged the whole cell, and is left out. At a charge of 0 or above, the vacancy's holes can bond the anions around it in many ways. So further starting structures brought those anions together, or moved one towards the empty site. The most promising new structures, if any, were also relaxed in r²SCAN, and count where it finds them clearly lower. A still lower one isn't ruled out. That near the valence-band top, and at so high a charge, (+2/+1) may not lie in the gap at all, given the error of the correction for the cell's size.", "These further numbers aren't settled. Another state at a charge of +2 isn't counted, since the whole cell rearranged. If it is counted, then by r²SCAN's own states, at +2, +1, 0 and −2, without the trapped one, (+2/−2) lies 0.98 eV above the valence-band top."], "on_the_method": {"known_error": "This sort of defect wasn't checked systematically, but donors' levels deeper than 0.1 eV were 0.4 eV from measured ones on average, and anion vacancies' 0.6 eV; formation energies were 0.5 eV off for Schottky and Frenkel pairs, nearly all in halides, and a like calculation of neutral oxygen vacancies was 0.8 eV off."}}, "run_times": {"this_property": ["Our DFT code, r²SCAN single point (18 atoms, 48 k-points): 8 s on 4 vCPUs (Intel Xeon 6975P-C).", "Our DFT code, HSE06 single point with band energies (18 atoms, 54 k-points, bands at 1 k-point): 34 s on 16 vCPUs (AMD EPYC).", "Our DFT code, r²SCAN single point with band energies (18 atoms, 108 k-points, bands at 4 k-points): 18 s on 4 vCPUs (AMD EPYC).", "Our DFT code, r²SCAN DFPT Γ-point phonons, permittivity and Born charges with their ground state (18 atoms, 72 k-points, further k-points of its own for the field's response): 83 s on 16 vCPUs (AMD EPYC).", "pydefect, finite-size charge corrections, 30 runs: 2 to 4 s each on 4 vCPUs, summing to 70 s.", "Its runs, timed or not, include those on the perfect crystal, and any on an element, but not those behind its hull of competing phases."]}}